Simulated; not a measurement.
{"formula": "Na2Zn(SO4)2·4H2O", "space_group": "P2_1/c", "property": "relaxed structure and formation energy", "method": {"name": "r²SCAN", "program": "dft", "known_error": "On oxides and halides in our tests, it missed measured formation enthalpies by 0.07 eV per atom and volumes by 1% on average. Its competing phases and elements may have used one too. Put on one zero, their energies agreed within 0.13 meV per atom in nine of ten, but about one magnetic run in fifty ended in another state."}, "notes": ["The hull is built from a list of measured and predicted phases of these elements, in the same method. Most of those were relaxed by a learned potential and then loosely by DFT, which in a few left the potential's cell as it was.", "The formation energy leaves out zero-point energy, which matters with so much hydrogen.", "A label such as H1 counts that element's sites, in the structure's order.", "The formation energy is relative to bcc Na, hcp Zn, H₂ molecules, orthorhombic S₈ and O₂ molecules.", "Our list of phases has no other structure of this formula, so none was compared.", "The gap in r²SCAN is typically 20 to 30% too narrow, by our tests."], "values": {"formation_energy_eV_per_atom": -1.449, "energy_above_hull_meV_per_atom": 0, "cohesive_energy_eV_per_atom": 3.94, "band_gap_eV": 5.63, "gap_is_direct": false, "least_direct_gap_eV": 5.77, "density_g_per_cm3": 2.55, "volume_Å3_per_atom": 9.78, "magnetic_order": "none", "dimensions_of_bonding": 3, "is_polar": false, "nearest_neighbours_Å": {"H–O": 0.98, "S–O": 1.47, "Zn–O": 2.06, "Na–O": 2.35}, "neighbours": {"Na": "6 O at 2.35 to 2.54 Å [NaO₆ octahedron, angles 76 to 112°]", "Zn": "6 O (2 at 2.06, 2 at 2.10 and 2 at 2.13 Å) [ZnO₆ octahedron]", "H1 and H3": "1 O at 0.98 to 0.99 Å, facing 1 O at 1.72 to 1.73 Å (O–H···O 165 to 170°)", "H2 and H4": "1 O at 0.98 Å, facing 1 O at 1.85 to 1.88 Å (O–H···O 160 to 162°)", "S": "4 O at 1.47 to 1.50 Å", "O1 and O2": "2 H at 0.98 to 0.99 Å (103 to 108° apart), 1 Zn at 2.06 to 2.13 Å and 1 Na at 2.39 to 2.54 Å", "O3": "1 S at 1.47 Å and 2 Na at 2.35 and 2.41 Å", "O4": "1 S at 1.48 Å and 1 Zn at 2.10 Å (S–O–Zn 136°)", "O5 and O6": "1 S at 1.49 to 1.50 Å and 1 Na at 2.39 to 2.42 Å"}, "shortest_distances_of_other_pairs_Å": {"Na–Na": 3.68, "Na–Zn": 3.92}, "lowest_mixture_of_other_formulas": [{"formula": "Na6Zn(SO4)4·2H2O", "space_group": "P-1", "share_of_atoms": 0.44, "formation_energy_eV_per_atom": -1.741, "structure_is_from": "the Materials Project"}, {"formula": "H2O", "space_group": "Cmc2_1", "share_of_atoms": 0.32, "formation_energy_eV_per_atom": -1.045, "structure_is_from": "the Materials Project"}, {"formula": "ZnSO4·H2O", "space_group": "C2/c", "share_of_atoms": 0.24, "formation_energy_eV_per_atom": -1.427, "structure_is_from": "the Materials Project"}], "energy_above_that_mixture_meV_per_atom": -6}, "measured": ["Measured at 170 K: a = 5.508 Å, b = 8.213 Å, c = 11.056 Å and β = 99.96° (Acta Crystallographica E, 2008; COD 2218398). The relaxed volume is 0.8% smaller. In the measured cell, the relaxed fractional coordinates put every atom but H within 0.06 Å of its measured place, and every H within 0.28 Å. A measured place of H is often rough, above all where it was found with X-rays, which hardly see H and put it too near the atom that it is bonded to.", "Measured: volume 9.85 Å³/atom (170 K, diffraction)."], "structure": {"cell": {"a": 5.468, "b": 8.221, "c": 11.028, "beta": 99.56}, "sites": [["Na", "4e", 0.1214, 0.0728, 0.3639], ["Zn", "2a", 0, 0, 0], ["H", "4e", 0.2205, 0.6375, 0.3421], ["H", "4e", 0.2372, 0.7231, 0.0125], ["H", "4e", 0.233, 0.0531, 0.8189], ["H", "4e", 0.3253, 0.6969, 0.6378], ["S", "4e", 0.3791, 0.213, 0.6369], ["O", "4e", 0.1226, 0.5364, 0.3349], ["O", "4e", 0.1755, 0.7155, 0.5773], ["O", "4e", 0.2145, 0.0839, 0.5795], ["O", "4e", 0.3224, 0.1297, 0.0729], ["O", "4e", 0.3569, 0.2291, 0.7695], ["O", "4e", 0.3563, 0.673, 0.8692]], "relaxed_in": "r²SCAN", "before_relaxation": {"source": "a measured one from the Crystallography Open Database", "space_group": "P2_1/c", "cell": {"a": 5.508, "b": 8.213, "c": 11.056, "beta": 99.96}, "sites": [["Na", "4e", 0.1261, 0.0717, 0.3622], ["Zn", "2a", 0, 0, 0], ["H", "4e", 0.207, 0.623, 0.344], ["H", "4e", 0.213, 0.722, 0.032], ["H", "4e", 0.215, 0.032, 0.821], ["H", "4e", 0.299, 0.703, 0.6341], ["S", "4e", 0.374, 0.2116, 0.6361], ["O", "4e", 0.1247, 0.5381, 0.3367], ["O", "4e", 0.1753, 0.7144, 0.5807], ["O", "4e", 0.2085, 0.0837, 0.5787], ["O", "4e", 0.3186, 0.1313, 0.0717], ["O", "4e", 0.3516, 0.2288, 0.7677], ["O", "4e", 0.365, 0.6704, 0.8694]]}}, "notes_on_the_results": {"notes": ["DFT reaches this structure both by itself and after a learned potential has taken the relaxation's first steps. No distortion of lower symmetry was looked for, except any that an order of spins or orbitals brings, so the crystal may be unstable against one.", "Through its 6 O, Na shares an edge with 1 Na, and corners with 2 Zn and 4 S. Through its 6 O, Zn shares corners with 4 Na and 2 S. Through its 4 O, S shares corners with 4 Na and 1 Zn.", "The relaxed crystal is itself among the listed phases, one from the Materials Project, and the Materials Project or the COD lists a sample in its space group.", "No moments survive from a start with parallel spins.", "The band gap is indirect, from the zone-boundary point k = (0.5, 0.5, −0.5) to Γ. The least direct gap lies at Γ. Here k is in the reciprocal axes of the conventional cell."]}, "run_times": {"relaxation_and_ground_state": ["The learned potential PET-MAD, first guess at the structure, which DFT may not use (50 atoms): 32 s on 4 vCPUs (AMD EPYC).", "r²SCAN single point, 3 runs (50 atoms): from 14 s (24 k-points, spin-polarised) to 27 s (90 k-points) on 16 vCPUs (AMD EPYC), summing to 56 s.", "r²SCAN relaxation, 2 runs (50 atoms): 16 s (24 k-points, 5 steps) and 22 s (16 k-points, 7 steps) on 16 vCPUs (AMD EPYC).", "r²SCAN single point with band energies, 2 runs (50 atoms, 24 k-points): 19 s (bands at 21 k-points) and 23 s (bands at 74 k-points) on 16 vCPUs (AMD EPYC).", "Together these used 38 vCPU-minutes."]}}